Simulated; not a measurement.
{"formula": "CeRhAs", "space_group": "Pnma", "property": "electronic permittivity and Born charges", "method": {"name": "HSE06 perturbation theory, with the ions held, on the structure from r²SCAN", "program": "dft", "known_error": "In our tests of HSE06 on 15 magnetic insulators, beside four in which it gave no value or didn't finish, the electronic permittivity was typically 6% from the measured one, and no crystal's mean error was much over 10%, except in two compounds of Eu, whose values were 20 and 51% too high."}, "notes": ["The remaining notes are on the crystal's structure and ground state.", "r²SCAN leaves the 4f electron of trivalent Ce at the Fermi level, which can make an insulator a metal. A partly filled 4f shell has several states in r²SCAN, and a calculation can end in one that is up to 0.1 eV per atom above the lowest.", "In our tests on intermetallic compounds and pnictides of trivalent Ce, HSE06 closed so narrow a gap in about half, and widened it in most others. So the gap in r²SCAN can be too wide as well as too narrow, and the crystal may be a metal.", "r²SCAN can choose the wrong magnetic order, or give one to a crystal that really has none."], "caution": "Some of these results are doubtful; see the notes after them.", "values": {"electronic_permittivity": null, "refractive_index": null, "principal_refractive_indices": null, "birefringence": null, "reflectance_below_the_gap": null, "electronic_polarisability_Å3_per_formula_unit": null, "electronic_permittivity_tensor": null, "born_charges_e": null}, "structure": {"cell": {"a": 7.688, "b": 4.431, "c": 7.137}, "sites": [["Ce", "4c", -0.0091, 0.25, 0.2314], ["Rh", "4c", 0.2551, 0.25, 0.557], ["As", "4c", 0.2792, 0.25, 0.9053]], "relaxed_in": "r²SCAN", "starting_structure": "a measured one from the Crystallography Open Database"}, "ground_state": {"method": "r²SCAN", "program": "dft", "energy_above_hull_meV_per_atom": 0, "magnetic_order": "antiferromagnetic"}, "notes_on_the_results": {"notes": ["No permittivity is given. In HSE06 this magnet came out with no gap, or almost none. Its states weren't searched in that functional, so that needn't be the lowest."]}, "run_times": {"this_property": ["HSE06 single point (24 atoms, 3×3×3 k-mesh, spin-polarised): 2.5 h on 16 vCPUs (Intel Xeon)."]}}